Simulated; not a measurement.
{"film": "hydrogenated amorphous silicon carbide (SiC:H) with 42% H", "guest": "Be", "method": "Plane-wave PAW DFT in our DFT code, at Γ, in fixed periodic cells with one added atom of the guest. Many starts were proposed by a learned potential, and r²SCAN found every structure here, with a cutoff of 330 eV, coarse grids and a held total spin. Energies are single points at those structures, with a free spin and the program's search for lower electronic states, in r²SCAN, r²SCAN+rVV10 and PBEsol at 570 eV, and in HSE06 and DD-PBE0 at 510 eV. (The cutoffs are smooth, and the program's warnings quote their upper ends, 10% higher.) Another method may prefer another site, spin or path than r²SCAN's. DD-PBE0 is PBE0 with 1/ε∞ of exact exchange, here 0.24. A full shell with a wide gap was tested for a magnetic state only in r²SCAN. There is no spin–orbit coupling, and no thermal or zero-point term. A cell's highest filled and lowest empty Kohn–Sham levels are given where they lie at the guest, shifted for its images, which can put them outside the gap.", "cells": "The film is modelled by 5 periodic cells, with no surface, which were chosen from 12 for a low energy and a wide gap. Each was built from chosen groups, with no dangling bond, by Wooten, Winer and Weaire's bond switching on our own rough springs, at a chosen 1.95 g/cm³, so its chemistry is assumed, and a deposited film has more defects. The learned potential PET-MAD-S 1.6 then relaxed each, with or without a brief anneal, and kept whichever of 70 or more local disturbances lowered it, and r²SCAN+rVV10 relaxed it to zero stress. This record uses 3 of them.", "check_against_measurements": "We found no measured energy of solution or charge level to check these against. Ten ions' bonds in silica, two silicate glasses and As₂Se₃ were a mean of 3.7% from those in X-ray absorption, and mostly too long, which missed our mark of 3%. The measured ions have compensating charges nearby, which these lack, and six are in a glass of another composition.", "known_errors": "Cells scatter by a median 0.14 eV, and in 10 trials another seed's first search moved the stablest energy by a mean of 0.15 eV (each about 6% of a typical one), and at worst by 0.65 eV. In cells four times as large, 9 energies at charge +1 moved by a mean of 0.02 eV (about 1%), 16 at +2 by 0.10 eV (2%), and 10 at higher charges by 0.25 eV (5%), and at worst by 0.53 eV. About a tenth of charged sites have a potential that is centred away from the guest, and can be further off. VASP's r²SCAN, at the same structures, differed from 21 energies of solution by a mean of 0.04 eV (1.5%). A search twice as hard found a site over 0.1 eV lower for 16 of 81 charges, and ended that much higher for 3. Real films have rarer and deeper sites, and other defects, than a few small cells do, and their density may differ.", "film_alone": {"atoms_in_a_cell": {"Si": 40, "C": 44, "H": 60}, "density_g_per_cm3": 1.98, "r²SCAN_permittivity_at_Γ_as_a_median_of_three_cells": {"static": 5.76, "optical": 4.25}, "gap_at_Γ_eV": {"r²SCAN": 3.09, "r²SCAN+rVV10": 3.06, "PBEsol": 2.67, "HSE06": 3.7, "DD-PBE0": 4.37}}, "definitions": "An energy of solution is that of moving one atom from its own crystal (hcp Be, relaxed in each semilocal method on a dense mesh), or from the vacuum, to the lowest site found in a cell. Any electrons go to or from the middle of that method's gap. A real contact sets another Fermi level, and each eV higher adds the charge × 1 eV, so a negative energy needn't mean that the metal dissolves. A charge is the whole cell's, and needn't be the guest's oxidation state. Its images are corrected by Kumagai and Oba's scheme. Charges from 0 to +2 were tried. A learned potential relaxed over 100 starts in a cell, in its voids and its bonds, and at each charge r²SCAN relaxed the lowest few and some others. The guest replaces no atom, so a slow reaction with the film could end lower. A charge has values only if r²SCAN leaves no loose electron, hole or spin in the film in at least half of the cells, though the film's own bonds may take up or give a pair of electrons. A level under 0 or over the gap lies in a band. Two of the film's atoms count as bonded up to 0.33 Å over their covalent radii's sum, unless both are Si, Ge, B or P and they share two or more N, O or C neighbours. A bond is listed as broken or made only if their distance also changes by over 0.5 Å, and a metal's contacts with metals, Si or Ge aren't listed.", "stablest_charge_at_mid-gap": {"r²SCAN": "0", "r²SCAN+rVV10": "0", "PBEsol": "0", "HSE06": "0", "DD-PBE0": "0"}, "its_mean_energy_of_solution_eV": {"from_its_crystal": {"r²SCAN": 0.39, "r²SCAN+rVV10": 0.35, "PBEsol": 0.52}, "from_the_free_atom": {"r²SCAN": -3.41, "r²SCAN+rVV10": -3.53, "PBEsol": -3.47, "HSE06": -3.24, "DD-PBE0": -3.23}}, "mean_charge_levels_over_the_valence_edge_eV": {"r²SCAN": {"+2/0": -0.01}, "r²SCAN+rVV10": {"+2/0": -0.01}, "PBEsol": {"+2/0": 0.0}, "HSE06": {"+2/0": 0.42}, "DD-PBE0": {"+2/0": 0.75}}, "methods_agree_on": {"the_stablest_charge": true, "the_sign_from_its_crystal": true, "the_sign_from_the_free_atom": true}, "by_charge": {"0": {"mean_from_its_crystal_eV": {"r²SCAN": 0.39, "r²SCAN+rVV10": 0.35, "PBEsol": 0.52}, "mean_from_the_free_atom_eV": {"r²SCAN": -3.41, "r²SCAN+rVV10": -3.53, "PBEsol": -3.47, "HSE06": -3.24, "DD-PBE0": -3.23}, "r²SCAN_lowest_sites": {"cell 1": {"from_its_crystal_eV": 0.95, "film's_bonds_changed": {"broken": {"C–H": 1}}, "neighbours_Å": "H 1.36, C 1.71, C 1.86", "cell's_moment_μB": 0, "atoms_within_3.6_Å_of_the_guest_xyz": "H -0.97 0.26 0.92; C 0.02 -1.07 -1.34; C 1.54 0.92 0.50; H -0.92 -1.60 -1.20; H -1.18 2.04 -0.72; Si 1.25 1.77 -1.29; Si 1.96 -0.63 1.55; H 0.72 -1.14 2.20; H -2.53 -1.01 0.41; Si 1.56 -2.10 -1.11; Si 0.88 1.92 1.97; C -0.48 2.50 -1.42; H -1.41 2.45 1.20; Si 0.27 -0.49 -3.08; H -3.11 0.44 -0.74; C 2.61 -1.95 0.49; H 0.82 0.95 3.10; C 1.68 0.76 -2.80; H -2.49 0.89 2.07; H -0.84 2.27 -2.42; C -0.75 2.80 1.99"}, "cell 2": {"from_its_crystal_eV": 0.17, "film's_bonds_changed": {"broken": {"Si–C": 3}, "made": {"Si–C": 1}}, "neighbours_Å": "C 1.63, C 1.64", "cell's_moment_μB": 0, "atoms_within_3.6_Å_of_the_guest_xyz": "C -1.35 -0.91 -0.12; C 1.09 0.81 0.91; H 1.90 0.06 1.02; H 0.59 0.96 -1.98; Si -2.34 0.39 -0.97; Si -0.66 1.77 -1.82; H 0.13 -0.77 -2.52; Si 0.20 0.83 2.55; Si -2.07 -1.13 1.52; Si -1.23 -2.34 -1.21; C -1.67 0.48 2.50; Si 2.00 2.35 0.56; C -0.38 -1.69 -2.83; H -0.27 -3.27 -0.54; H 1.08 -1.44 2.90; H -1.37 -2.28 2.15; H 2.56 2.24 -0.80"}, "cell 3": {"from_its_crystal_eV": 0.05, "film's_bonds_changed": {"broken": {"Si–C": 2, "C–H": 2}, "made": {"Si–Si": 1, "C–H": 2}}, "neighbours_Å": "H 1.56, C 1.70, C 1.74", "cell's_moment_μB": 0, "atoms_within_3.6_Å_of_the_guest_xyz": "H 1.18 -0.35 -0.96; C -0.16 -1.36 1.02; C -0.21 1.73 -0.05; H -0.24 -1.05 -1.87; H 0.35 2.09 -0.92; H -1.27 1.92 -0.28; H -1.85 -0.62 -1.26; Si 1.33 -0.88 2.08; C -1.30 -1.26 -1.96; Si 2.39 -1.21 -0.58; Si -1.70 -1.17 2.04; H -2.20 0.24 1.93; Si 0.24 2.74 1.45; C 2.89 -0.47 1.06; Si 0.38 -3.11 0.50; H -0.52 2.15 2.60; H 1.02 -1.35 -3.02"}}}, "+2": {"mean_from_its_crystal_eV": {"r²SCAN": 3.49, "r²SCAN+rVV10": 3.43, "PBEsol": 3.18}, "mean_from_the_free_atom_eV": {"r²SCAN+rVV10": -0.45, "PBEsol": -0.8, "HSE06": -0.38, "DD-PBE0": -0.37}, "r²SCAN_lowest_sites": {"cell 1": {"from_its_crystal_eV": 3.1, "charge_correction_in_that_eV": 1.06, "film's_bonds_changed": "none", "neighbours_Å": "H 1.39, H 1.71, C 1.79, Si 2.24, Si 2.43", "cell's_moment_μB": 0, "atoms_within_3.6_Å_of_the_guest_xyz": "H -0.62 -0.73 -1.01; H 0.86 0.34 -1.44; C 1.09 -0.63 1.27; C 0.46 1.37 -1.44; Si -0.66 2.14 -0.10; Si -2.12 0.41 1.11; Si 0.68 1.17 2.17; Si -1.44 -1.99 -0.71; Si 2.84 -0.59 0.48; C -1.08 0.66 2.67; Si 0.59 -2.64 1.31; C 0.44 2.76 1.21; C -2.66 -1.40 0.63; C 0.01 -3.09 -0.39; H 1.06 -0.60 -3.02; Si -0.87 1.37 -2.85; Si 2.15 2.35 -1.24; C 3.30 1.07 -0.34; H -1.06 -0.21 3.32; Si 1.46 -2.74 -1.72"}, "cell 2": {"from_its_crystal_eV": 3.39, "charge_correction_in_that_eV": 0.93, "film's_bonds_changed": {"broken": {"Si–Si": 1, "C–H": 1}, "made": {"Si–H": 1}}, "neighbours_Å": "H 1.46, H 1.53, C 1.72, C 1.89, Si 2.26", "cell's_moment_μB": 0, "atoms_within_3.6_Å_of_the_guest_xyz": "H -1.22 -0.79 0.02; H 1.02 -0.48 1.04; C -0.34 1.66 -0.26; C 1.00 -0.61 -1.48; Si 2.21 -0.29 0.06; Si -0.38 0.98 -2.00; Si -2.06 -0.53 1.30; H -0.50 -2.73 -0.37; H -0.11 0.15 2.81; C -0.78 -0.70 2.65; H -0.17 -1.57 2.39; Si 0.40 -2.44 -1.51; Si 1.37 2.56 -0.15; Si -2.01 2.32 0.25; C 2.68 1.42 0.61; H 2.40 1.35 1.68; H 0.23 2.16 2.50; H 1.08 -2.94 1.12; C -3.14 0.95 1.00; C -2.01 0.55 -2.82"}, "cell 3": {"charge_correction_in_that_eV": 1.06, "film's_bonds_changed": {"broken": {"Si–H": 1, "Si–C": 1}, "made": {"C–H": 1}}, "neighbours_Å": "C 1.72, C 1.79, Si 2.15, Si 2.23, Si 2.24, Si 2.28", "cell's_moment_μB": 0, "atoms_within_3.6_Å_of_the_guest_xyz": "C -1.57 0.70 0.04; C 0.63 -0.45 1.61; Si 1.71 1.02 -0.79; Si 1.95 -1.06 0.25; Si -0.34 2.21 -0.05; Si -1.46 -0.22 1.74; H 0.31 -1.65 -1.86; Si -1.81 -0.25 -1.71; C -0.17 -0.88 -2.47; H -2.57 1.12 0.05; H 1.55 -2.34 -0.39; Si 1.44 1.47 2.13; C 2.56 1.71 0.67; H -1.83 -2.55 -0.99; C 0.26 2.88 1.62; C -2.62 -1.82 -1.20; Si 1.06 -2.00 2.67; H -0.68 -3.35 1.11; C -1.39 0.89 3.19; C 2.36 1.02 -2.51"}}}}, "charges_with_no_value": {"+1": "In r²SCAN much of the spin lies in the film, away from the guest, in most or all of the cells."}, "doubts": ["Some of these results are doubtful; see the notes after them."], "notes_on_the_results": {"doubts": ["No lower charge than the stablest was tried.", "At charge 0 in cell 3, the film ends 0.46 eV lower in r²SCAN once the guest is taken out again, and that gain isn't counted.", "At charge +2 in cell 3, the film ends 1.25 eV lower in r²SCAN once the guest is taken out again, and that gain isn't counted."]}, "run_times": ["the guest's starting places, by geometry alone, 3 runs: 18 to 22 s each on 4 vCPUs (AMD EPYC 9755).", "relaxations with a learned potential, and not DFT, 18 runs (145 atoms): 5 to 25 s each on one shared H100.", "relaxations at each charge, in r²SCAN at the searches' cutoff, in our DFT code, 3 runs (145 atoms): 38 to 62 s each on one H100.", "single points in r²SCAN, then r²SCAN+rVV10, then PBEsol, with the search for lower states, in our DFT code, 9 runs (144 to 145 atoms): 31 to 106 s each on 8 vCPUs (AMD EPYC, AMD EPYC 9755).", "single points in HSE06, then DD-PBE0, with the search for lower states, in our DFT code, 3 runs (144 atoms): 13 to 19 s each on one H200.", "relaxations of the film with the guest taken out, in r²SCAN at the searches' cutoff, in our DFT code, 3 runs (144 atoms): 144 to 181 s each on 4 vCPUs (AMD EPYC 9755).", "single points in HSE06, then DD-PBE0, with the search for lower states, in our DFT code, 6 runs (145 atoms): 13 to 19 s each on one H100.", "relaxations at each charge, in r²SCAN at the searches' cutoff, in our DFT code, 2 runs (145 atoms): 89 to 110 s each on 4 vCPUs (AMD EPYC 9755).", "single points in r²SCAN, with the search for lower states, in our DFT code, 2 runs (144 atoms): 80 to 115 s each on 8 vCPUs (AMD EPYC 9755).", "the free atom in r²SCAN, in our DFT code (1 atoms): 161 s on 8 vCPUs (AMD EPYC).", "the free atom in r²SCAN+rVV10, in our DFT code (1 atoms): 165 s on 8 vCPUs (AMD EPYC).", "the free atom in PBEsol, in our DFT code (1 atoms): 28 s on 8 vCPUs (AMD EPYC).", "the free atom in HSE06, in our DFT code (1 atoms): 61 s on 8 vCPUs (AMD EPYC).", "the free atom in DD-PBE0, in our DFT code (1 atoms): 58 s on 8 vCPUs (AMD EPYC).", "the guest's own crystal, relaxed in r²SCAN, in our DFT code (2 atoms): 19 s on 8 vCPUs (AMD EPYC).", "the guest's own crystal, relaxed in r²SCAN+rVV10, in our DFT code (2 atoms): 23 s on 8 vCPUs (AMD EPYC).", "the guest's own crystal, relaxed in PBEsol, in our DFT code (2 atoms): 16 s on 8 vCPUs (AMD EPYC)."]}